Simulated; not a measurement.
{"formula": "La2TeS", "space_group": "R-3m", "property": "Bader charges", "method": {"name": "r²SCAN+rVV10, with Bader's analysis of the density", "program": "our DFT code", "known_error": "In our tests on over 100 crystals, our DFT code's and VASP's mean charges of an element differed by 0.01 e in the median, and by about 0.3 e at most, in perchlorates, where our DFT code's match a calculation with all the electrons."}, "notes": ["A Bader charge is not an oxidation state: in a salt it's usually smaller, and in an alloy it also counts how the atoms share the space.", "Our own script averages the atoms' charges, and gives any maximum of the density on a bond between two like atoms of a non-metal or metalloid to those atoms.", "Electrons between the atoms, as in an electride, count as an atom's unless the density has a maximum there.", "The values leave out spin–orbit coupling."], "structure": {"cell": {"a": 4.315, "c": 21.823}, "sites": [["La", "6c", 0, 0, 0.2367], ["Te", "3a", 0, 0, 0], ["S", "3b", 0, 0, 0.5]], "relaxed_in": "r²SCAN+rVV10", "starting_structure": "a calculated one from the Alexandria database"}, "values": {"mean_charges_e": {"La": 1.5, "Te": -1.36, "S": -1.65}, "mean_basin_volumes_Å3": {"La": 23.8, "Te": 41.2, "S": 28.4}}, "ground_state": {"method": "r²SCAN+rVV10", "program": "our DFT code", "energy_above_hull_meV_per_atom": 2, "magnetic_order": "none"}, "run_times": {"this_property": ["Our DFT code, r²SCAN+rVV10 single point with Bader charges (4 atoms, 2,048 k-points): 23 s on 4 vCPUs (AMD EPYC)."]}}